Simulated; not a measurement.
{"formula": "Sc2ZrZn", "space_group": "P4mm", "property": "orbital make-up of the electronic states", "method": {"name": "r²SCAN, with Löwdin's projections of the states", "program": "our DFT code", "known_error": "In our tests on 61 crystals, our DFT code and VASP agreed within 0.05 eV on a centre and 1 point on a share nine times in ten, but another choice of orbitals often changes a share by 10 to 60% of itself, and typically moves a centre by 0.1 eV, or by 0.3 for an early metal's d and 0.7 for a metal's p."}, "notes": ["Our DFT code projects the states on free atoms' orbitals, made orthogonal by Löwdin's method, and our own script averages over energy, so counts and shares are approximate.", "A shell's centre is the mean energy of the middle 80% of its filled states, over all its element's atoms, and its marks are the means around their 10% and 90% points. Its count includes its share of the bonds, so a formally empty shell has one too.", "In our tests against measurement (in arXiv:1505.05245 and arXiv:2007.11150), r²SCAN put the d states of Zn and Cd 1.6 to 3.2 eV too high.", "Energies are from the Fermi level, and states are counted down to −17 eV. A shell may have gaps between its marks, so its centre is a mean and needn't be a level. Weight in a distant band can pull a mark far out, and the centre too.", "Densities of states are of both spins, and are converged to about 5%, except beside narrow peaks and in dips. Those at the Fermi level are averaged over about 0.1 eV, so beside a steep edge they take in its tail.", "The rest of the states lies in shells that aren't named, such as most elements' outer s, or in no orbital, as between the atoms. Most metals' empty p shells aren't projected on, so their neighbours' counts and shares take in part of that weight.", "The d shell of Sc is wide enough to take in part of the neighbours' states, so its weight in the filled states and at the Fermi level can be too high."], "caution": "The crystal's structure or ground state is in some doubt; see the notes after the results.", "structure": {"cell": {"a": 3.27, "c": 8.073}, "sites": [["Sc", "1a", 0, 0, 0], ["Sc", "1b", 0.5, 0.5, 0.2986], ["Zr", "1a", 0, 0, 0.5667], ["Zn", "1b", 0.5, 0.5, 0.7904]], "relaxed_in": "r²SCAN", "starting_structure": "a calculated one from the Alexandria database"}, "values": {"filled_shells": {"Sc 3d": {"electrons_per_atom": 1.9, "centre_eV": -0.93, "lower_mark_eV": -2.7, "upper_mark_eV": -0.2}, "Zr 4d": {"electrons_per_atom": 3.4, "centre_eV": -1.2, "lower_mark_eV": -3.4, "upper_mark_eV": -0.2}, "Zn 3d": {"electrons_per_atom": 9.9, "centre_eV": -7.17, "lower_mark_eV": -7.3, "upper_mark_eV": -7.0}}, "states_at_the_fermi_level_per_eV_per_atom": 0.87, "mean_states_per_eV_per_atom_in_ranges_from_the_fermi_level": {"−1.5 to 0 eV": 1.04, "−0.3 to 0 eV": 1.29, "0 to 0.3 eV": 0.84, "0 to 1.5 eV": 0.96}, "shares_at_the_fermi_level_percent": {"Sc 3d": 50, "Zr 4d": 28, "the rest": 22}, "states_at_the_fermi_level_per_eV_per_atom_of_its_element": {"Sc 3d": 0.87, "Zr 4d": 0.97, "Zn 3d": 0.012}}, "ground_state": {"method": "r²SCAN", "program": "our DFT code", "energy_above_hull_meV_per_atom": 85, "magnetic_order": "antiferromagnetic"}, "notes_on_the_results": {"notes": ["Within 1.5 eV of the Fermi level the density of states, per eV and atom and averaged over about 0.1 eV, is highest (1.36) at −0.35 eV. Within 1.5 eV of the Fermi level it is lowest (0.50) at −1.40 eV.", "The remaining notes are on the crystal's structure and ground state.", "DFT often gives a metal weak moments that the real one lacks, so this one's may not be real."]}, "run_times": {"this_property": ["Our DFT code, r²SCAN single point with density of states, 2 runs (8 atoms, 363 k-points, 1,600-point k-mesh for the density of states, spin-polarised): 61 to 69 s each on 16 vCPUs (Intel Xeon)."]}}